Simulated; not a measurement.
{"formula": "FeCl2·2H2O", "space_group": "C2/m", "property": "lattice thermal conductivity", "of": {"temperature_K": 600}, "method": {"name": "the phonons' Boltzmann equation by relaxation times, with three-phonon and isotope scattering but none by spins, and wave-like tunnelling between branches, on forces from r²SCAN+U+rVV10", "program": "The DFT code and phono3py 4.13, with our own scripts for the force constants", "known_error": "In our tests near 300 K, some in PBEsol, crystals that were too anharmonic for this method or had imaginary modes came out at 0.3 to 4 times the measured value."}, "notes": ["The forces are those of the antiferromagnetic state that was calculated, at 0 K. Heat that the spins carry is left out, and so is their scattering of phonons. That scattering would lower the lattice's part, above all where the spins are disordered. In our test at 300 K, MnF₂, MnO and MnTe, and NiO and Fe₂O₃ with a U, came out at 0.7 to 1.4 times their measured conductivities, but Cr₂O₃ at 3.4 times.", "Hydrogen's zero-point motion is large, and its effect on the force constants is left out.", "Wavevectors q are in the reciprocal axes of the conventional cell.", "The remaining notes are on the crystal's structure and ground state.", "In our tests on oxides, the gap in r²SCAN with a U missed measured ones by 0.5 eV on average, and was about as often too wide as too narrow.", "r²SCAN+U+rVV10 can choose the wrong magnetic order, or give one to a crystal that really has none."], "caution": "Some of these results are doubtful; see the notes after them.", "structure": {"cell": {"a": 7.184, "b": 8.418, "c": 3.634, "beta": 97.61}, "sites": [["Fe", "2a", 0, 0, 0], ["O", "4g", 0, 0.2437, 0], ["H", "8j", 0.0841, 0.3121, 0.1629], ["Cl", "4i", 0.2442, 0, 0.5521]], "relaxed_in": "r²SCAN+U+rVV10 (U = 2.5 eV on Fe)", "starting_structure": "a measured one from the Crystallography Open Database"}, "values": {"conductivity_W_per_m_K": null}, "ground_state": {"method": "r²SCAN+U+rVV10", "program": "dft", "energy_above_hull_meV_per_atom": 0, "magnetic_order": "antiferromagnetic"}, "notes_on_the_results": {"notes": ["The conductivity isn't settled, since the fitted force constants give imaginary phonons, among them a long sound wave of 9i cm⁻¹ at q = (0, 1/6, 0) (in the Brillouin zone of C2/m), with 46% of its kinetic energy on Cl, 31% on O and 22% on Fe, which may be the fit's error or a real instability.", "With the imaginary modes simply left out, phono3py gives 1.3 W/(m K) at 600 K, as a mean over directions, with principal values from 1.1 to 1.8. That is by relaxation times and tunnelling, and without four-phonon scattering. It may be far off, and counts as no value. In our test in DFT, five real crystals with modes of up to 110i cm⁻¹ came out at 0.3 to 1.9 times their measured conductivities.", "Its harmonic spectrum, by frozen waves, leaves it unsettled whether any mode is imaginary. The lowest came out at 13i cm⁻¹ at Γ."]}, "run_times": {"this_property": ["Drawing of randomly displaced supercells: 3 s on 4 vCPUs (AMD EPYC).", "r²SCAN+U+rVV10 single point, 82 runs (spin-polarised): from 25 s (72 atoms, 4 k-points) to 2.0 min (90 atoms, 2×2×2 k-mesh) on 16 vCPUs, summing to 67 min.", "PBEsol+U single point, 4 runs (18 atoms, spin-polarised): from 7 s (24 k-points, light settings) to 13 s (48 k-points) on 4 vCPUs (AMD EPYC), summing to 41 s.", "PBEsol+U search for the lowest filling of the orbitals, 2 runs (18 atoms, 12 k-points, spin-polarised, light settings): 6 to 15 s each on 4 vCPUs (AMD EPYC).", "PBEsol+U relaxation, 3 runs (18 atoms, spin-polarised): from 7 s (48 k-points, 2 steps) to 17 s (48 k-points, 10 steps) on 16 vCPUs (AMD EPYC), summing to 39 s.", "PBEsol+U single point with band energies, 2 runs (18 atoms, 180 k-points, spin-polarised): 10 s (bands at 21 k-points) and 20 s (bands at 102 k-points) on 16 vCPUs (AMD EPYC).", "PBEsol+U DFPT permittivity and Born charges with their ground state (18 atoms, 48 k-points, 64-point k-mesh for the field's response in a reduced basis, 192-point k-mesh for the sum of the electric susceptibility, spin-polarised): 96 s on 16 vCPUs (AMD EPYC).", "phono3py, harmonic phonons, after a fit of force constants to given forces (9 atoms, 910 q-points): 55 s on 16 vCPUs (AMD EPYC).", "phono3py, phonon Boltzmann transport by relaxation times with three-phonon scattering, after a fit of force constants to given forces (9 atoms, 910 q-points): 2.8 min on 16 vCPUs (AMD EPYC).", "Together these used 20 vCPU-hours."]}}